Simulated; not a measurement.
{"title": "A matched pair for the selective deposition of Ru: Ru(dmpd)₂, with AcOH as the inhibitor, on Ru(0001) and on SiOCH", "precursor": "Ru(dmpd)₂ [bis(2,4-dimethylpentadienyl)ruthenium]", "inhibitor": "AcOH [acetic acid]", "co-reactant": "H₂ [hydrogen]", "series": ["Selective deposition: each precursor, after AcOH [acetic acid], on two surfaces. The first is bare Ru(0001), and the second is methylated amorphous SiO₂ (a model of SiOCH), with 2.8 Si–CH₃ and 1.4 OH per nm²", "Selective deposition: Ru(dmpd)₂ [bis(2,4-dimethylpentadienyl)ruthenium], after each inhibitor, on two surfaces. The first is bare Ru(0001), and the second is methylated amorphous SiO₂ (a model of SiOCH), with 2.8 Si–CH₃ and 1.4 OH per nm²"], "method": "Plane-wave PAW DFT, on periodic slabs. Learned potentials quenched any glass and proposed the poses and paths, and r²SCAN+rVV10 refined the lowest, so it gives the structures, bond lengths and charges. The other functionals' energies are single points on those structures, with hybrids only where the slab has a gap. A lower pose or path may exist, and only a few sorts of first reaction were searched. On a layer those were up to three sorts at what is left of the surface, and one attack on the inhibitor.", "known_errors": "Such calculations failed our test of whether they predict a measured selectivity. A kinetic rule, which we fixed beforehand, turned their energies into a call of growth on one surface, on the other, or with no selectivity. It was right for 22 of 50 published cases (44%), where always saying “no selectivity” is right for 25. Of the 25 selective cases it got 6 and had 3 backwards, and it called 9 of the other 25 selective. Where all the functionals agreed it was right for 19 of 38. On 24 further cases it got 11, as does that same guess. This tests the slabs, the energies and that rule together, and says nothing of any one energy's accuracy. The simpler comparisons of rates that are given here weren't tested themselves, and neither they nor the methods' agreement should be read as a forecast of whether or where a film grows. Each surface is one small, ideal patch, which is taken to stay as it is. A rate is that of the most reactive site that was found, however scarce, so a face with few such sites can seem as reactive as one with many. Steps, grain boundaries, dirt, later reactions, the precursor's decomposition in the gas and the growth of nuclei are left out, so a ratio of first steps' rates isn't a film's selectivity. This method's transition states missed our check against measurements: r²SCAN+rVV10 put 18 of 19, mostly of small molecules on silicon and metals, lower against the gas than experiments do, and was off by 0.38 eV on average (76% of their mean size, or 3.7 decades in a rate at 250 °C), and rev-vdW-DF2 by 0.30 eV (59%). A second check judged r²SCAN+rVV10's mean errors by pass marks that we fixed beforehand. Its measurements are mostly of small molecules, and its desorptions mostly of weakly bound ones, near 200 K. The 55 free-energy barriers to desorption from metals were 22% off, mostly too high, which passes, but is no better than guessing one value for all (rev-vdW-DF2 was 30% off, mostly too low, and misses). Without Au and Ag r²SCAN+rVV10's error is 32%, which would miss. The 31 on bare oxides and graphite were 18% off, which passes (rev-vdW-DF2 was 29% off, and misses). The 20 prefactors of desorption were 1.5 decades off, mostly too high, which only just passes, but is no better than guessing one value for all. The 16 free-energy barriers to a first reaction on metals were 26% off, mostly too low, which misses (rev-vdW-DF2 was 26% off, mostly too low, and misses). The 14 free-energy barriers to a layer's decomposition on metals were 51% off, mostly too high, which misses, and is no better than guessing one value for all (rev-vdW-DF2 was 50% off, and misses). The worst was four times too high, in a perfect layer that left its fragments no free site, and 3 more layers gave no value. The 10 chances that a precursor reacts at a collision were 4.2 decades off, too high in 8, which misses, and is no better than guessing one value for all (rev-vdW-DF2 was 4.0 decades off, too high in 8, and misses). About half of those references are our estimates from the dose that saturates a face, whereas the calculation is for its best site. The 12 chances that H₂ or CH₄ reacts at a collision with a metal were 1.6 decades off, too high in 12, which passes (rev-vdW-DF2 was 1.0 decades off, too high in 10, and passes). The 43 full layers' densities were 27% off, which misses. On metals the outcome was right for 42 of 43 molecules that react on heating, and 18 of 27 that leave whole, which misses. Another 5 of its slowest cases hadn't ended. No rate was checked for a precursor of Mo, Ru or Hf, on a native oxide, or for any precursor on a layer. The SiOCH slab may not be in its lowest form. ", "definitions": "Energies are electronic ones, in eV, with no zero-point term. A binding energy, a top and a reaction energy count from the surface and the molecule apart, and are negative where they lie lower. A reaction's top is its highest saddle, or what stands in for one, and its products may lie higher still. Its barrier is that top above the whole molecule's bound state, as it's given. No barrier was searched between that state and the gas or a path's start, so the desorption barrier is taken as the binding's size. A reaction's values are those of the site where its path was followed, and its product may lie lower at another. A table of the fastest reaction's rates takes each method's own fastest at each temperature. But on a layer each reaction's way in from the gas was followed too, and gives the top where it's the harder step. A layer's loss counts from the intact layer, with any co-reactant apart. It's that of one of the better-held molecules, so a weaker one may go sooner, and the last ones later. A method that has no value for it is given r²SCAN+rVV10's in the fates. Those and the uptakes are a freshly dosed layer's, before any co-reactant. A star marks what is bound to the surface, and ·H a molecule or ligand that has taken up a hydrogen.", "rates": {"about": "Rates are by transition-state theory, from each named method's energies on r²SCAN+rVV10's structures, with a value for each temperature. The spread is the range of the methods' logarithms. rev-vdW-DF2 and optB88-vdW are close kin, so their agreement shows little. Gases are ideal, with their translation, rigid rotation, symmetry number and spin. Calculated vibrations are r²SCAN+rVV10's harmonic ones, of the whole molecule and of the surface's light atoms that it engages. A small imaginary one counts as real, and any under 50 cm⁻¹ is raised to that. Estimated vibrations come from a rule of ours, which turns a gas's rigid motions into soft vibrations and is fitted to calculated ones, so their prefactors are only typical ones. On 919 calculated states, most of them outside that fit, it misses the free energy's thermal part by 12% on average (about 13-fold in a rate at 280 °C), and by far more with bulky ligands, so it's shifted to match a like calculated state where there is one. For a bulky precursor that is bonded or reacting on an insulator's layer, that shift instead comes from fits of ours to how tightly its structure is held, made on about 4,000 calculated states. With each face left out in turn, they miss those states' thermal part by 5% on average (about threefold in a rate at 250 °C). They're less sure in the most crowded states, and at a top that is no saddle. On a conductor's layer the same fits are used, and are less sure, since they were made on insulators. They're corrected there by half of their mean miss on the clean face, for that precursor or else for others. Every site is taken to cover 0.2 nm², to match the calculated one, to ignore its neighbours and to trap each molecule that strikes it while it's empty. Desorption follows from that by detailed balance. “At once” marks a constant over kT/h, about 10¹³ s⁻¹, where this theory fails and no spread is given. A reaction's rate is how fast an unreacted site is converted for good, if that were its only reaction. A product can fall back until its by-product leaves, or until a further step uses it up, which is assumed to take a second. Only the time that a site spends unreacted is counted, so a rate can exceed that step's. A layer's group that leaves as a molecule counts as lost only once it's in the gas. An H atom that splits off an arriving molecule on a metal is assumed not to return. The rate includes the wait for a molecule, so it can't exceed the collisions, and methods that all reach that limit may still differ on the barrier. Tunnelling, other conformers and a weakly bound molecule's free gliding are left out, so the spread isn't the whole error. These are single steps on an ideal face, and not rates of growth.", "celsius": [150, 250, 350], "pressures_Pa": {"precursor": 10, "inhibitor": 100, "co-reactant": 100}}, "surfaces": {"Ru(0001)": {"is": "bare Ru(0001)", "work_function_eV": {"r²SCAN+rVV10": 5.15}}, "SiOCH": {"is": "methylated amorphous SiO₂ (a model of SiOCH), with 2.8 Si–CH₃ and 1.4 OH per nm²", "note": "This is one patch of 1.5 nm² of one glass, whose sites differ from each other and from other patches'. It has strained small rings, and hollows about 5 Å deep. Its methyls are all on top, where a real low-k film also has them inside, and often pores.", "slab's_band_edges_from_the_vacuum_eV": {"r²SCAN+rVV10": {"highest_filled": -7.73, "lowest_empty": -1.43}, "HSE06-D3(BJ)": {"highest_filled": -8.57, "lowest_empty": -1.24}}}}, "precursor_on_the_clean_surfaces": {"Ru(0001)": {"doubts": ["Some of these results are doubtful; see the notes after them."], "whole_molecule": {"shortest_distances_Å": {"its Ru to the face's Ru": 2.62, "its C to the face's Ru": 2.16}, "its_most_stretched_bond": "Ru–C, by 91%", "bader_charge_of_the_bound_molecule_e": -0.93, "binding_energy_eV": {"r²SCAN+rVV10": -3.71, "rev-vdW-DF2": -3.01, "optB88-vdW": -2.71, "spread": "1.00 eV (27%)"}, "vibrations": "calculated", "desorption": {"log10_prefactor_per_second_at_250_C": 19.7, "log10_rate_constant_per_second": {"r²SCAN+rVV10": [-27.1, -18.2, -12.1], "rev-vdW-DF2": [-18.8, -11.4, -6.5], "optB88-vdW": [-15.1, -8.5, -4.0], "spread": [12.0, 9.7, 8.1]}}}, "fastest_reaction_by_r²SCAN+rVV10_at_250_C": {"equation": "Ru(dmpd)₂ → C₁₄H₂₁Ru* + H*, by C–H scission", "doubts": ["Some of these results are doubtful; see the notes after them."], "sort": "scission of one of its C–H bonds", "lengths_at_its_top_Å": {"C–H, parting": 1.42}, "bader_charge_of_the_gas's_atoms_at_its_end_e": -1.31, "reaction_energy_eV": {"r²SCAN+rVV10": -4.45, "rev-vdW-DF2": -3.7, "optB88-vdW": -3.37, "spread": "1.08 eV (24%)"}, "vibrations": "calculated", "notes_on_the_results": {"doubts": ["On its path the molecule comes near its periodic image, so the values include that contact.", "Its reaction energy is that of a lower form of the product, to which no way was calculated."]}}, "notes_on_the_results": {"doubts": ["The bound molecule comes within 2.5 Å of its periodic image, so its energy includes that contact.", "The bound molecule has a bond far longer than in the gas (Ru–C, by 91%), so it's only loosely called whole. Its binding, and the barriers that count from it, are those of a molecule that has already opened or partly come apart."]}}}, "inhibitor_on_the_clean_surfaces": {"Ru(0001)": {"whole_molecule": {"shortest_distances_Å": {"its O to the face's Ru": 2.15}, "its_most_stretched_bond": "O–H, by 4%", "bader_charge_of_the_bound_molecule_e": -0.04, "binding_energy_eV": {"r²SCAN+rVV10": -1.11, "rev-vdW-DF2": -0.92, "optB88-vdW": -0.95, "spread": "0.19 eV (17%)"}, "vibrations": "calculated", "desorption": {"log10_prefactor_per_second_at_250_C": 16.7, "log10_rate_constant_per_second": {"r²SCAN+rVV10": [4.2, 6.6, 8.2], "rev-vdW-DF2": [6.4, 8.4, 9.7], "optB88-vdW": [6.1, 8.1, 9.5], "spread": [2.2, 1.8, 1.5]}}}, "fastest_reaction_by_r²SCAN+rVV10_at_250_C": {"equation": "AcOH → OAc* + H*, by O–H scission", "doubts": ["Some of these results are doubtful; see the notes after them."], "sort": "scission of its O–H bond", "lengths_at_its_top_Å": {"O–H, parting": 1.25}, "bader_charge_of_the_gas's_atoms_at_its_end_e": -0.89, "vibrations": "calculated and estimated", "log10_prefactor_per_second_at_250_C": 12.8, "notes_on_the_results": {"doubts": ["Its reaction energy is that of a lower form of the product, to which no way was calculated."]}}, "other_reactions": [{"equation": "AcOH → C₂H₃O₂* + H*, by C–H scission", "doubts": ["Some of these results are doubtful; see the notes after them."], "notes_on_the_results": {"doubts": ["Its reaction energy is that of a lower form of the product, to which no way was calculated."]}}]}, "SiOCH": {"cell": "1.45 nm², 109 atoms before the gas, 1×1 k-points and 540 eV", "doubts": ["Some of these results are doubtful; see the notes after them."], "whole_molecule": {"shortest_distances_Å": {"its O to the face's H": 1.76, "its H to the face's O": 1.98}, "bader_charge_of_the_bound_molecule_e": 0.01, "binding_energy_eV": {"r²SCAN+rVV10": -0.85, "rev-vdW-DF2": -0.79, "optB88-vdW": -0.95, "HSE06-D3(BJ)": -0.86, "ωB97M-V": -0.85, "spread": "0.16 eV (19%)"}, "vibrations": "calculated", "desorption": {"log10_prefactor_per_second_at_250_C": 17.1, "log10_rate_constant_per_second": {"r²SCAN+rVV10": [8.2, 9.9, 11.1], "rev-vdW-DF2": [8.9, 10.5, 11.5], "optB88-vdW": [7.0, 8.9, 10.2], "HSE06-D3(BJ)": [8.1, 9.9, 11.0], "ωB97M-V": [8.2, 9.9, 11.1], "spread": [1.9, 1.6, 1.3]}}}, "fastest_reaction_by_r²SCAN+rVV10_at_250_C": {"equation": "OH* + AcOH → OAc* + H₂O", "sort": "condensation of its O–H with the face's O–H group", "lengths_at_its_top_Å": {"O–H, parting": 1.18, "Si–O, parting": 1.8, "H–O, forming": 1.21, "Si–O, forming": 1.83}, "reaction_energy_with_the_by_product_in_the_gas_eV": {"r²SCAN+rVV10": 0.08, "rev-vdW-DF2": 0.09, "optB88-vdW": 0.02, "HSE06-D3(BJ)": 0.06, "ωB97M-V": 0.04, "spread": "0.07 eV"}, "desorption_barrier_of_the_by_product_eV": {"r²SCAN+rVV10": 0.4, "rev-vdW-DF2": 0.36, "optB88-vdW": 0.4, "HSE06-D3(BJ)": 0.39, "ωB97M-V": 0.37, "spread": "0.04 eV (10%)"}, "vibrations": "calculated", "log10_prefactor_per_second_at_250_C": 11.6}, "other_reactions": [{"equation": "AcOH → OAc* + H*, by O–H scission, opening one of the face's Si–O bonds", "notes_on_the_results": {"doubts": ["At 250 °C its product mostly falls back."]}}], "notes_on_the_results": {"doubts": ["The search for poses also met a reacted state (AcOH → C₂H₄O₂(CH₃)*, with what it took from the face in brackets) at about -1.0 eV in r²SCAN+rVV10, below the bound molecule and every product on the surface that is given. No path to it is given, so the molecule may be held more firmly than these values and rates suggest."]}}}, "inhibitor_layers": {"Ru(0001)": {"form": "a layer of C₂H₃O₂ from AcOH, held by O–Ru bonds (AcOH → C₂H₃O₂* + ½ H₂)", "molecules_in_the_cell": 12, "molecules_per_nm2": 7.6, "height_Å": 4.6, "bonds_to_the_face": {"O–Ru": {"for_each_molecule": 2.0, "mean_Å": 2.08}}, "share_of_the_face_hidden_from_above": 0.99, "widest_opening_from_above_Å": 0.4, "widest_opening_with_one_missing_Å": 2.1, "energy_of_adding_the_first_eV": {"r²SCAN+rVV10": -1.55, "rev-vdW-DF2": -1.35, "optB88-vdW": -1.44, "spread": "0.20 eV (13%)"}, "loss_by_heat": {"equation": "C₂H₃O₂* → C₂H₃O* + O*", "doubts": ["An acid's layer on a metal may also decompose by C–H scission, which wasn't searched, and so may go far sooner than this.", "Some of these results are doubtful; see the notes after them."], "reaction_energy_eV": {"r²SCAN+rVV10": 2.07, "rev-vdW-DF2": 2.01, "optB88-vdW": 2.04, "spread": "0.06 eV (3%)"}, "vibrations": "calculated and estimated", "log10_rate_of_crossing_its_top_per_molecule_per_second": {"r²SCAN+rVV10": [-19.1, -12.9, -8.7], "rev-vdW-DF2": [-18.3, -12.3, -8.2], "optB88-vdW": [-19.3, -13.0, -8.8], "spread": [1.0, 0.7, 0.6]}, "notes_on_the_results": {"doubts": ["By r²SCAN+rVV10 at 250 °C its product mostly falls back, so its rate of crossing is an upper limit on its decomposing by this path.", "In C₂H₃O₂* → C₂H₃O* + O* nothing was followed to the gas. Its products lie where the path ended, which may be far above their lowest places. So the molecule may decompose nearly as fast as it crosses that top."]}}, "loss_by_H₂": {"equation": "C₂H₃O₂* + H₂ → AcOH + H*", "doubts": ["Some of these results are doubtful; see the notes after them."], "reaction_energy_with_the_by_product_in_the_gas_eV": {"r²SCAN+rVV10": 1.78, "rev-vdW-DF2": 1.55, "optB88-vdW": 1.76, "spread": "0.23 eV (13%)"}, "vibrations": "calculated", "notes_on_the_results": {"doubts": ["This is of H₂'s binding. The face has rearranged under the bound molecule, in that 1 of its Ru–O bonds parted. The binding includes that, and no barrier to it was searched for."]}}}, "SiOCH": {"form": "a layer of C₂H₃O₂ from AcOH, held by O–Si bonds, in place of some of the face's OH (AcOH + OH* → C₂H₃O₂* + H₂O)", "doubts": ["Some of these results are doubtful; see the notes after them."], "molecules_in_the_cell": 1, "molecules_per_nm2": 0.7, "height_Å": 2.2, "bonds_to_the_face": {"O–Si": {"for_each_molecule": 1.0, "mean_Å": 1.66}}, "share_of_the_face_hidden_from_above": 0.12, "widest_opening_from_above_Å": 12.2, "face's_protons_left_in_the_cell": {"O–H": 1}, "energy_of_adding_the_first_eV": {"r²SCAN+rVV10": 0.01, "rev-vdW-DF2": 0.06, "optB88-vdW": -0.03, "HSE06-D3(BJ)": 0.01, "ωB97M-V": -0.04, "spread": "0.10 eV"}, "loss_by_H₂": {"equation": "C₂H₃O₂* + H₂ → AcOH + H*", "reaction_energy_with_the_by_product_in_the_gas_eV": {"r²SCAN+rVV10": 1.08, "rev-vdW-DF2": 0.92, "optB88-vdW": 1.07, "HSE06-D3(BJ)": 0.93, "ωB97M-V": 1.06, "spread": "0.16 eV (15%)"}, "vibrations": "calculated"}, "notes_on_the_results": {"doubts": ["The layer that we call full hides 12% of the face, not counting the face's own groups, and has an opening 12.2 Å wide. Molecules in another form might fill that."]}}}, "precursor_on_a_full_layer": {"Ru(0001)": {"cell": "1.57 nm², with 184 atoms in the slab and its layer, 2×2 k-points and a cutoff of 540 eV", "whole_molecule": {"shortest_distances_Å": {"its H to an inhibitor's H": 2.27}, "height_of_its_Ru_above_the_undisturbed_layer's_highest_heavy_atom_Å": 4.6, "bader_charge_of_the_bound_molecule_e": 0.01, "binding_energy_eV": {"r²SCAN+rVV10": -0.53, "rev-vdW-DF2": -0.44, "optB88-vdW": -0.67, "spread": "0.23 eV (43%)"}, "vibrations": "estimated", "desorption": {"log10_rate_constant_per_second": {"r²SCAN+rVV10": ["at once", "at once", "at once"], "rev-vdW-DF2": ["at once", "at once", "at once"], "optB88-vdW": [12.3, "at once", "at once"]}}}}, "SiOCH": {"cell": "1.45 nm², with 114 atoms in the slab and its layer, 1×1 k-points and a cutoff of 540 eV", "whole_molecule": {"shortest_distances_Å": {"its H to the face's Si": 3.0}, "height_of_its_Ru_above_the_undisturbed_layer's_highest_heavy_atom_Å": 2.1, "bader_charge_of_the_bound_molecule_e": 0.01, "binding_energy_eV": {"r²SCAN+rVV10": -0.62, "rev-vdW-DF2": -0.57, "optB88-vdW": -0.84, "HSE06-D3(BJ)": -0.72, "ωB97M-V": -0.71, "spread": "0.27 eV (44%)"}, "vibrations": "estimated", "desorption": {"log10_rate_constant_per_second": {"r²SCAN+rVV10": [12.9, "at once", "at once"], "rev-vdW-DF2": ["at once", "at once", "at once"], "optB88-vdW": [10.3, 12.0, 13.1], "HSE06-D3(BJ)": [11.6, "at once", "at once"], "ωB97M-V": [11.8, "at once", "at once"]}}}}}, "precursor_on_a_layer_with_one_molecule_missing": {"Ru(0001)": {"cell": "1.57 nm², with 177 atoms in the slab and its layer, 2×2 k-points and a cutoff of 540 eV", "whole_molecule": {"height_of_its_Ru_above_the_undisturbed_layer's_highest_heavy_atom_Å": 3.6, "bader_charge_of_the_bound_molecule_e": 0.01, "binding_energy_eV": {"r²SCAN+rVV10": -0.6, "rev-vdW-DF2": -0.49, "optB88-vdW": -0.75, "spread": "0.26 eV (43%)"}, "vibrations": "estimated", "desorption": {"log10_rate_constant_per_second": {"r²SCAN+rVV10": ["at once", "at once", "at once"], "rev-vdW-DF2": ["at once", "at once", "at once"], "optB88-vdW": [11.4, 12.8, "at once"]}}}, "fastest_reaction_by_r²SCAN+rVV10_at_250_C": {"equation": "Ru(dmpd)₂ → C₁₄H₂₁Ru* + H*, by C–H scission", "doubts": ["Some of these results are doubtful; see the notes after them."], "sort": "scission of one of its C–H bonds", "lengths_at_its_top_Å": {"C–H, parting": 1.82}, "reaction_energy_eV": {"r²SCAN+rVV10": 0.45, "rev-vdW-DF2": 0.72, "optB88-vdW": 0.43, "spread": "0.29 eV (64%)"}, "vibrations": "estimated", "log10_prefactor_per_second_at_250_C": 12.8, "notes_on_the_results": {"doubts": ["By r²SCAN+rVV10 at 250 °C its H could return within a second, so its rate holds only if that H is carried off.", "Its product has a RuC₁₄H₂₁ with no bond to the face or the layer. Whether that would stay wasn't calculated."]}}}, "SiOCH": "The cell holds one molecule, so this is the clean surface."}, "comparison": {"about": "These are calculated steps on ideal slabs, and no forecast of whether or where a film grows, even where the methods agree. A rule that we built on such steps called 22 of 50 published cases of selective deposition rightly (44%), where always saying “no selectivity” gets 25. What follows comes from the same states as the rates above. The precursor's uptake is how often an empty site gains it for at least a second. Where the bound molecule stays that long, every collision is assumed to count, less any that a calculated saddle before that state turns back. Otherwise it's the collisions times the chance of its likeliest reaction that leaves its central atom there. It has a range where a product can fall back or carry that atom off, or where the whole molecule, if it ignored its neighbours, would fill most sites but leaves within a second, as the further step that uses that state up takes a second or no time. Where r²SCAN+rVV10 has a by-product leave within that second, its calculated exit is the further step, and gives no range. By our own criterion the inhibitor stays where a lone molecule takes the layer's form within 100 s at 100 Pa, and then can't return to the gas within a second. A form that loses an H to a metal, or an acidic one to a bare metallic nitride's N or a metal's adsorbed O (whose hop to the metal is assumed), stays instead unless it's over 0.2 eV uphill in free energy, with that H adsorbed or gone as H₂ at 0.1 Pa, and always where we lack the H's energy. The layer is then taken to be complete, unless heat removes one of its molecules, or takes one over the top of a scission on a metal (other than a β hydrogen's), within a second, which may only thin it, and the precursor then has no rate. Nor has it where a form that wouldn't last crosses such a top, or loses one of two fragments other than H, sooner than it returns to the gas. Otherwise, where no form stays the surface is taken to be clean, though a few molecules may still break there, and where only another form does, whose layer wasn't calculated, the precursor has no rate. A layer is full by our own cut-off on what a further molecule gains, and a missing molecule's site is as it was before the inhibitor came. Further bonds, cross-links and reactions of a molecule's leftover ligands are left out, and only a few sorts of loss were searched. A form that has given off a by-product is assumed not to return, though on a hydroxylated oxide it might, by taking a neighbouring OH's proton.", "the_inhibitor's_fate": {"Ru(0001)": {"note": "These leave out a possible way of decomposing, which wasn't searched.", "r²SCAN+rVV10": ["stays", "stays", "stays"], "rev-vdW-DF2": ["stays", "stays", "stays"], "optB88-vdW": ["stays", "stays", "stays"]}, "SiOCH": {"note": "These leave out its decomposition, which has no calculated rate.", "r²SCAN+rVV10": ["stays", "stays", "stays"], "rev-vdW-DF2": ["stays", "stays", "stays"], "optB88-vdW": ["stays", "stays", "stays"], "HSE06-D3(BJ)": ["stays", "stays", "stays"], "ωB97M-V": ["stays", "stays", "stays"]}}, "log10_of_the_precursor's_uptake_on_Ru(0001)_over_that_on_SiOCH": {"without the inhibitor": {"r²SCAN+rVV10": [10.8, 9.5, 8.7], "rev-vdW-DF2": [11.5, 10.2, 9.3], "optB88-vdW": [7.7, 7.0, 6.6], "spread": [3.8, 3.2, 2.7]}}, "at_250_C": {"the inhibitor": "By r²SCAN+rVV10, on Ru(0001) the inhibitor stays, and on SiOCH it stays. On Ru(0001) the layer may decompose far sooner than calculated, by a scission that wasn't searched. On SiOCH the layer that we call full hides only 12% of the face, not counting any groups of the face's own. On SiOCH no rate is given for the layer's loss by heat. The film's own surface is like Ru(0001), so in this model further doses of the inhibitor would fare on the film as they do there.", "without the inhibitor": "By r²SCAN+rVV10, on Ru(0001) the precursor binds by 3.7 eV and stays, and is assumed to be taken up at every collision, which is an upper limit, as any barrier on its way in is left out. On Ru(0001) its bound state already has a bond far longer than in the gas, and so is partly reacted. On SiOCH the precursor is taken up by reacting (O–H* + Ru(dmpd)₂ → O–Ru(dmpd)* + Hdmpd), at about 10^-5 s⁻¹. On SiOCH that reaction may have an easier way than the one that is given, so the rate may be too low. Its calculated uptake is at least tenfold faster on Ru(0001) by all 3 methods."}}, "run_times": {"about": "Measured hours of all the calculations that this pair draws on, most of which other records share. A card is a GPU.", "programs": ["dft", "dft", "PET-MAD-S 1.6.0", "dft-python", "simple-dftd3 1.7"], "r²SCAN+rVV10": {"core_hours": 1583.37, "card_hours": 1.0}, "rev-vdW-DF2": {"core_hours": 196.68}, "optB88-vdW": {"core_hours": 213.87}, "HSE06-D3(BJ)": {"core_hours": 15.95, "card_hours": 0.1}, "ωB97M-V": {"core_hours": 136.11, "card_hours": 0.19}, "searches, and other runs": {"core_hours": 777.98, "card_hours": 0.24}}}